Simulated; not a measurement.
{"formula": "CaTi4O9", "space_group": "P4/n", "property": "refractive index and optical absorption", "method": {"name": "r²SCAN by independent particles, moved to HSE06's gap, without excitons, local fields, phonons or spin–orbit coupling", "program": "dft", "known_error": "In our tests on 54 crystals with direct gaps over 1.2 eV, it missed the refractive index measured below the gap by 3% on average, while Abbe numbers were about a quarter too high, and absorption near the edge was often only half the measured."}, "notes": ["The onsets share the error of HSE06's gap. In our tests on 35 oxides of early transition metals to which it gave over 4 eV, HSE06's gap was always wider than the measured one, mostly an edge of absorption, by 1.0 eV on average.", "The remaining notes are on the crystal's structure and ground state.", "In a wide-gap oxide of Ti, V, Nb, Ta, Mo or W, the gap in r²SCAN is typically 0 to 15% below the measured edge of absorption, by our tests."], "caution": "The crystal's structure or ground state is in some doubt; see the notes after the results.", "values": {"refractive_index_at_long_wavelengths": 2.02, "electronic_permittivity": 4.09, "refractive_index_at_589_nm": 2.07, "refractive_index_at_589_nm_by_polarisation": {"across c": 1.97, "along c": 2.24}, "birefringence_at_long_wavelengths": 0.253, "birefringence_at_589_nm": 0.266, "abbe_number": 33, "onset_of_direct_absorption_at_1_per_μm_eV": 4.37, "onset_above_band_gap_eV": 0.01, "onset_of_direct_absorption_at_10_per_μm_eV": 5.64, "direct_absorption_at_589_nm_per_μm": 0, "efficiency_of_an_ideal_solar_cell_0.5_μm_thick_by_direct_absorption_percent": 0.0}, "structure": {"origin_choice": 2, "cell": {"a": 8.44, "c": 4.784}, "sites": [["Ca", "2c", 0.25, 0.25, 0.3318], ["Ti", "8g", 0.0384, 0.657, 0.1445], ["O", "2a", 0.25, 0.75, 0], ["O", "8g", -0.0028, 0.3235, 0.515], ["O", "8g", 0.0434, 0.1452, 0.0067]], "relaxed_in": "r²SCAN", "starting_structure": "a calculated one from the Materials Project"}, "ground_state": {"method": "r²SCAN", "program": "dft", "energy_above_hull_meV_per_atom": 114, "magnetic_order": "none"}, "notes_on_the_results": {"notes": ["Every transition is moved up by 1.31 eV, which makes the least direct gap 4.37 eV, as in HSE06. That is also its band gap, to within 0.02 eV.", "The transition across r²SCAN's least direct gap, at Γ, is weak: its Kane energy 2|p|²/m is 0.56 eV, as a mean over polarisations (0.84 across c and 0.00 along c). That is summed over the 2 transitions within about 0.03 eV of the lowest. The first transition at that point whose mean Kane energy is 1 eV or more lies 1.45 eV higher.", "Some polarisation reaches 1 per μm at 4.37 eV, and at 4.81 eV all of them do, a spread of 0.43 eV. By axis, it is first reached at 4.37 eV across c and 4.81 eV along c.", "Up to 11 eV, the mean ε₂, smoothed, has a peak of 7.5 at 7.9 eV.", "The remaining notes are on the crystal's structure and ground state.", "Another structure of this formula, one built by analogy in space group Pmmn, lies 83 meV per atom below the crystal."]}, "run_times": {"this_property": ["HSE06 single point (28 atoms, 16 k-points): 20 s on 16 vCPUs (AMD EPYC).", "r²SCAN single point with independent-particle optics, 2 runs (28 atoms, 54 k-points): 27 s (1 k-point for the optics, 92 empty bands) and 11 min (127 empty bands) on 4 vCPUs (AMD EPYC).", "Together these used 49 vCPU-minutes."]}}